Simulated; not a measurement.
{"series": "Ions by the loss of Cl from WH₆₋ₙClₙ, in the gas", "what_changes": "the number of H ligands that Cl replaces, n", "about": "These values are gathered from the members' own records, and the series may have further members that aren't given here. A pair of members is compared in the methods that have both. The methods disagree on it if two put it in opposite orders, each by more than any stated margin, and it's otherwise too close to tell if one is within that margin. Signs are counted likewise. A percentage is null where the mean size is within the margin. Agreement between methods doesn't show that they're right.", "quantities": [{"quantity": "the threshold at 0 K of dissociative attachment, with the electron on what is lost, in eV", "methods_and_checks": ["A threshold is the least energy that an electron has to bring for the parts at rest, with no barrier or resonance calculated, and a negative one means that the step gives out energy. Single points in PySCF, in a triple-zeta basis with diffuse functions (quadruple zeta for CCSD(T)), on ωB97X-D3(BJ) structures, with a shared spin–orbit shift and, unless the value is vertical, zero-point energy. A member may never have been made. Each ion has the lowest form that any start reached. Other isomers weren't searched for, and may lie lower. Thresholds of attachment aren't checked against measurements."], "members": [{"member": "e⁻ + WH2Cl4 → WH2Cl3 + Cl⁻", "note": "WH2Cl3 keeps 1 imaginary mode, of up to 92i cm⁻¹, which pushing the atoms that way didn't remove.", "ωB97M-V": -1.03, "PBE0-D3(BJ)": -0.79, "r²SCAN-D4": -0.66, "B2GP-PLYP-D3(BJ)": -0.7, "CCSD(T)": -0.86}, {"member": "e⁻ + WHCl5 → WHCl4 + Cl⁻", "ωB97M-V": -1.53, "PBE0-D3(BJ)": -1.27, "r²SCAN-D4": -1.14, "B2GP-PLYP-D3(BJ)": -1.19, "CCSD(T)": -1.35}, {"member": "e⁻ + WCl6 → WCl5 + Cl⁻", "ωB97M-V": -1.73, "PBE0-D3(BJ)": -1.34, "r²SCAN-D4": -1.11, "B2GP-PLYP-D3(BJ)": -1.2, "CCSD(T)": -1.46}], "agreement": {"margin": 0.05, "all methods": {"on_each_member's_sign": {"agree": 3, "disagree": 0}, "on_each_pair's_order": {"agree": 2, "disagree": 0, "too_close_to_tell": 1}}, "PBE0-D3(BJ) against ωB97M-V": {"on_each_member's_sign": {"agree": 3, "disagree": 0}, "on_each_pair's_order": {"agree": 3, "disagree": 0}, "mean_difference": 0.297, "mean_absolute_difference_as_percent_of_the_mean_size": 20.7, "mean_absolute_difference_in_changes_between_members_as_percent_of_their_mean_size": 21.4}, "r²SCAN-D4 against ωB97M-V": {"on_each_member's_sign": {"agree": 3, "disagree": 0}, "on_each_pair's_order": {"agree": 2, "disagree": 0, "too_close_to_tell": 1}, "mean_difference": 0.46, "mean_absolute_difference_as_percent_of_the_mean_size": 32.2, "mean_absolute_difference_in_changes_between_members_as_percent_of_their_mean_size": 35.7}, "B2GP-PLYP-D3(BJ) against ωB97M-V": {"on_each_member's_sign": {"agree": 3, "disagree": 0}, "on_each_pair's_order": {"agree": 2, "disagree": 0, "too_close_to_tell": 1}, "mean_difference": 0.4, "mean_absolute_difference_as_percent_of_the_mean_size": 28.0, "mean_absolute_difference_in_changes_between_members_as_percent_of_their_mean_size": 28.6}, "CCSD(T) against ωB97M-V": {"on_each_member's_sign": {"agree": 3, "disagree": 0}, "on_each_pair's_order": {"agree": 3, "disagree": 0}, "mean_difference": 0.207, "mean_absolute_difference_as_percent_of_the_mean_size": 14.5, "mean_absolute_difference_in_changes_between_members_as_percent_of_their_mean_size": 14.3}}}, {"quantity": "the threshold at 0 K of dissociative ionisation, in eV", "methods_and_checks": ["A threshold is the least energy that an electron has to bring for the parts at rest, with no barrier or resonance calculated, and a negative one means that the step gives out energy. Single points in PySCF, in a triple-zeta basis with diffuse functions (quadruple zeta for CCSD(T)), on ωB97X-D3(BJ) structures, with a shared spin–orbit shift and, unless the value is vertical, zero-point energy. A member may never have been made. Each ion has the lowest form that any start reached. Other isomers weren't searched for, and may lie lower. The check that follows covers only the members that are marked as within it. On 16 measured thresholds of dissociative ionisation (of halomethanes, three hydrides and three carbonyls), ωB97M-V is off by a mean of 0.25 eV (2.1%), which passes the limit of 3% that was set beforehand, as do its trends."], "members": [{"member": "e⁻ + WH2Cl4 → WH2Cl3⁺ + Cl + 2 e⁻", "ωB97M-V": 10.88, "PBE0-D3(BJ)": 10.93, "r²SCAN-D4": 10.98, "B2GP-PLYP-D3(BJ)": 10.91, "CCSD(T)": 10.89}, {"member": "e⁻ + WHCl5 → WHCl4⁺ + Cl + 2 e⁻", "ωB97M-V": 10.37, "PBE0-D3(BJ)": 10.37, "r²SCAN-D4": 10.38, "B2GP-PLYP-D3(BJ)": 10.32, "CCSD(T)": 10.33}, {"member": "e⁻ + WCl6 → WCl5⁺ + Cl + 2 e⁻", "ωB97M-V": 10.68, "PBE0-D3(BJ)": 10.72, "r²SCAN-D4": 10.79, "B2GP-PLYP-D3(BJ)": 10.71, "CCSD(T)": 10.68}], "agreement": {"margin": 0.05, "all methods": {"on_each_member's_sign": {"agree": 3, "disagree": 0}, "on_each_pair's_order": {"agree": 3, "disagree": 0}}, "PBE0-D3(BJ) against ωB97M-V": {"on_each_member's_sign": {"agree": 3, "disagree": 0}, "on_each_pair's_order": {"agree": 3, "disagree": 0}, "mean_difference": 0.03, "mean_absolute_difference_as_percent_of_the_mean_size": 0.3, "mean_absolute_difference_in_changes_between_members_as_percent_of_their_mean_size": 9.8}, "r²SCAN-D4 against ωB97M-V": {"on_each_member's_sign": {"agree": 3, "disagree": 0}, "on_each_pair's_order": {"agree": 3, "disagree": 0}, "mean_difference": 0.0733, "mean_absolute_difference_as_percent_of_the_mean_size": 0.7, "mean_absolute_difference_in_changes_between_members_as_percent_of_their_mean_size": 19.6}, "B2GP-PLYP-D3(BJ) against ωB97M-V": {"on_each_member's_sign": {"agree": 3, "disagree": 0}, "on_each_pair's_order": {"agree": 3, "disagree": 0}, "mean_difference": 0.00333, "mean_absolute_difference_as_percent_of_the_mean_size": 0.3, "mean_absolute_difference_in_changes_between_members_as_percent_of_their_mean_size": 15.7}, "CCSD(T) against ωB97M-V": {"on_each_member's_sign": {"agree": 3, "disagree": 0}, "on_each_pair's_order": {"agree": 3, "disagree": 0}, "mean_difference": -0.01, "mean_absolute_difference_as_percent_of_the_mean_size": 0.2, "mean_absolute_difference_in_changes_between_members_as_percent_of_their_mean_size": 9.8}}}, {"quantity": "the threshold at 0 K of dissociative attachment, with the electron on what remains, in eV", "methods_and_checks": ["A threshold is the least energy that an electron has to bring for the parts at rest, with no barrier or resonance calculated, and a negative one means that the step gives out energy. Single points in PySCF, in a triple-zeta basis with diffuse functions (quadruple zeta for CCSD(T)), on ωB97X-D3(BJ) structures, with a shared spin–orbit shift and, unless the value is vertical, zero-point energy. A member may never have been made. Each ion has the lowest form that any start reached. Other isomers weren't searched for, and may lie lower. Thresholds of attachment aren't checked against measurements."], "members": [{"member": "e⁻ + WH2Cl4 → WH2Cl3⁻ + Cl", "ωB97M-V": 0.17, "PBE0-D3(BJ)": 0.52, "r²SCAN-D4": 0.76, "B2GP-PLYP-D3(BJ)": 0.62, "CCSD(T)": 0.37}, {"member": "e⁻ + WHCl5 → WHCl4⁻ + Cl", "note": "CCSD(T) is unsure, since its triples move it by 0.66 eV for this value.", "ωB97M-V": -1.18, "PBE0-D3(BJ)": -0.75, "r²SCAN-D4": -0.48, "B2GP-PLYP-D3(BJ)": -0.67, "CCSD(T)": -0.98}, {"member": "e⁻ + WCl6 → WCl5⁻ + Cl", "note": "CCSD(T) is unsure, since its triples move it by 0.90 eV for this value.", "ωB97M-V": -1.72, "PBE0-D3(BJ)": -1.12, "r²SCAN-D4": -0.67, "B2GP-PLYP-D3(BJ)": -0.96, "CCSD(T)": -1.39}], "agreement": {"margin": 0.05, "all methods": {"on_each_member's_sign": {"agree": 3, "disagree": 0}, "on_each_pair's_order": {"agree": 3, "disagree": 0}}, "PBE0-D3(BJ) against ωB97M-V": {"on_each_member's_sign": {"agree": 3, "disagree": 0}, "on_each_pair's_order": {"agree": 3, "disagree": 0}, "mean_difference": 0.46, "mean_absolute_difference_as_percent_of_the_mean_size": 45.0, "mean_absolute_difference_in_changes_between_members_as_percent_of_their_mean_size": 13.2}, "r²SCAN-D4 against ωB97M-V": {"on_each_member's_sign": {"agree": 3, "disagree": 0}, "on_each_pair's_order": {"agree": 3, "disagree": 0}, "mean_difference": 0.78, "mean_absolute_difference_as_percent_of_the_mean_size": 76.2, "mean_absolute_difference_in_changes_between_members_as_percent_of_their_mean_size": 24.3}, "B2GP-PLYP-D3(BJ) against ωB97M-V": {"on_each_member's_sign": {"agree": 3, "disagree": 0}, "on_each_pair's_order": {"agree": 3, "disagree": 0}, "mean_difference": 0.573, "mean_absolute_difference_as_percent_of_the_mean_size": 56.0, "mean_absolute_difference_in_changes_between_members_as_percent_of_their_mean_size": 16.4}, "CCSD(T) against ωB97M-V": {"on_each_member's_sign": {"agree": 3, "disagree": 0}, "on_each_pair's_order": {"agree": 3, "disagree": 0}, "mean_difference": 0.243, "mean_absolute_difference_as_percent_of_the_mean_size": 23.8, "mean_absolute_difference_in_changes_between_members_as_percent_of_their_mean_size": 6.9}}}]}